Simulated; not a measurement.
{"material": "amorphous Al₇₆Hf₁₃Zr₁₁ oxynitride with 37% N", "family": "amorphous high-κ oxides", "design": {"base": "Al", "second": "Hf", "second_percent": 13, "third": "Zr", "third_percent": 11, "fourth": null, "fourth_percent": 0, "nitrogen": 37}, "nominal_atomic_percent": {"Al": 32.11, "Hf": 5.49, "N": 21.37, "O": 36.39, "Zr": 4.65}, "method": "One cell of this glass, which learned potentials quenched from the melt and DFT then relaxed. One cell's values scatter about the glass's. Springs kept the hot anions from pairing. So fast a quench leaves more disorder than a real glass has, and the composition may really crystallise or unmix. VASP then calculated the cells in r²SCAN+rVV10 at one k-point, without spin. A cell counts as relaxed if no force is over 0.15 eV/Å. A learned potential proposes how the ions follow a strain or a field, and directions in which it slides are pinned. That can leave one cell's modulus a fifth too high. The moduli are Voigt's averages, an upper bound. Neighbours are counted within 1.32 times the cation's usual distance to its three nearest anions, and their means are over the cations. The mean bond length averages each kind of bond's median. The formation energy is from the elements' crystals and molecules, whose runs had their own cutoff and k-meshes, with no correction. The electrons' responses are plain r²SCAN's. The spectrum is of independent electrons on a finer mesh, with the empty bands raised by HSE06's shift. Tauc's line is fitted where α is 30,000 to 200,000 per cm, and no gap is given where it ends well below the cells' lowest transitions. The index is at 633 nm, from ε∞ in a finite field, with that spectrum's dispersion.", "check_against_measurements": {"summary": "Against measurements on dense films and bulk glasses of oxides and oxynitrides, this method's mean error, and its root-mean-square error in a change, were: density 1% low and 5% (45 cases); Young's modulus 18% low and 21% (29 cases); index 1% high and 3% (34 cases); dielectric constant κ 3% low and 37% (76 cases); Tauc gap 13% low and 23% (31 cases, and 1 with no value). Over amorphous materials of all sorts, they were 1% high and 2% for 50 bond lengths, and 1% high and 13% for 53 coordination numbers. No formation energy or thermal conductivity was compared.", "properties": {"density": {"bar": "met", "least_change_taken_as_resolved": "12%"}, "Young's modulus": {"bar": "missed, with an error in a change of 21% (23% among films), against a bar of 11% and 64% for predicting no change", "least_change_taken_as_resolved": "26%"}, "refractive index": {"bar": "missed, with an error in a change of 4.1% among films, against a bar of 3.5% and 19% for predicting no change", "least_change_taken_as_resolved": "7%"}, "dielectric constant κ": {"bar": "missed, with an error in a change of 37% (45% among films), against a bar of 15% and 90% for predicting no change", "least_change_taken_as_resolved": "57%"}, "Tauc gap": {"bar": "missed, with an error in a change of 23%, against a bar of 9% and 39% for predicting no change", "least_change_taken_as_resolved": "26%"}, "mean bond length": {"bar": "missed, with an error in a change of 2.7% among films, against a bar of 2% and 22% for predicting no change", "least_change_taken_as_resolved": "4%"}, "mean coordination number": {"bar": "missed, with an error in a change of 13% (15% among films), against a bar of 10% and 69% for predicting no change", "least_change_taken_as_resolved": "17%"}}}, "atoms_in_the_cell": {"Al": 32, "Hf": 6, "N": 22, "O": 37, "Zr": 5}, "density_g_per_cm3": 4.433, "youngs_modulus_gpa": 158.25, "mean_coordination": 4.674, "mean_bond_length_angstrom": 1.934, "formation_energy_ev_per_atom": -2.565, "static_dielectric_constant": 11.143, "refractive_index": 1.975, "tauc_gap_ev": 3.873, "bulk_modulus_gpa": 114.248, "shear_modulus_gpa": 62.345, "electronic_dielectric_constant": 3.765, "hse06_gap_between_levels_at_gamma_ev": 3.59, "failures": [], "structure_from_the_learned_potential": {"cubic_cell_side_angstrom": 10.732, "positions_angstrom": {"Al": [[8.027, 3.634, 7.412], [6.443, 1.402, 2.662], [9.434, 1.572, 3.461], [9.656, 1.534, 8.957], [3.681, 1.217, 7.16], [7.676, 9.897, 3.921], [5.864, 2.398, 5.55], [3.844, 6.8, 7.987], [1.318, 7.26, 9.47], [4.781, 6.702, 2.731], [4.503, 3.939, 8.825], [6.592, 8.335, 6.755], [1.6, 2.339, 9.206], [6.972, 5.312, 9.479], [7.842, 8.848, 9.063], [0.745, 3.151, 1.41], [10.54, 8.658, 0.85], [5.416, 4.014, 0.997], [4.051, 6.505, 0.069], [3.998, 6.833, 5.393], [10.192, 4.576, 9.626], [0.91, 3.431, 4.307], [2.901, 8.602, 1.075], [2.349, 0.637, 4.296], [5.308, 10.686, 5.468], [0.993, 6.393, 5.242], [2.87, 3.804, 6.233], [1.773, 8.251, 3.501], [8.363, 3.343, 0.838], [8.758, 4.173, 4.882], [1.381, 9.961, 8.959], [6.286, 8.767, 1.265]], "Hf": [[5.872, 5.026, 6.184], [7.408, 6.818, 4.098], [1.236, 0.285, 1.321], [9.061, 6.5, 7.425], [3.901, 1.478, 0.645], [9.913, 9.38, 5.677]], "N": [[6.779, 10.302, 2.284], [6.238, 4.113, 8.081], [2.565, 8.06, 8.362], [5.535, 1.18, 6.89], [3.511, 0.032, 5.577], [2.786, 10.302, 0.034], [9.054, 0.181, 4.596], [8.665, 5.379, 3.539], [6.253, 9.469, 8.246], [10.094, 4.167, 0.698], [3.009, 2.85, 7.915], [7.284, 6.604, 6.218], [1.268, 9.024, 1.898], [4.713, 8.261, 0.346], [5.459, 0.622, 10.15], [5.264, 6.111, 4.372], [2.413, 7.555, 5.2], [7.02, 4.498, 0.406], [7.196, 3.58, 5.571], [4.568, 5.769, 9.274], [8.108, 2.018, 2.2], [1.943, 2.27, 0.319]], "O": [[9.954, 10.345, 1.033], [8.643, 8.392, 4.184], [0.151, 6.062, 8.942], [4.472, 5.48, 1.485], [5.202, 2.465, 1.964], [9.952, 2.968, 4.461], [2.322, 6.998, 0.204], [1.087, 4.238, 2.759], [8.616, 4.723, 8.814], [9.716, 7.197, 1.11], [6.377, 7.464, 2.431], [6.416, 9.351, 5.211], [0.601, 9.799, 7.194], [4.777, 7.774, 6.737], [7.693, 7.014, 8.993], [5.911, 1.17, 4.306], [9.319, 4.692, 6.489], [3.674, 5.513, 6.684], [0.368, 8.727, 9.87], [0.229, 1.712, 2.455], [0.569, 0.784, 9.232], [3.439, 7.889, 2.708], [4.423, 3.248, 10.441], [8.585, 10.584, 9.208], [1.205, 9.82, 4.58], [2.991, 10.631, 8.15], [0.634, 6.824, 3.553], [7.597, 9.0, 0.116], [0.048, 3.109, 8.846], [2.827, 0.726, 2.58], [8.454, 1.957, 7.702], [8.584, 2.017, 10.339], [4.469, 3.446, 5.529], [8.585, 8.694, 7.203], [10.483, 7.252, 6.135], [1.441, 4.688, 5.494], [1.991, 2.246, 4.987]], "Zr": [[8.144, 0.247, 0.646], [2.387, 9.206, 6.447], [6.76, 0.799, 8.511], [4.446, 9.633, 9.502], [10.19, 5.722, 2.258]]}}, "structure_relaxed_by_dft": {"cubic_cell_side_angstrom": 10.722, "positions_angstrom": {"Al": [[8.012, 3.634, 7.408], [6.45, 1.399, 2.668], [9.434, 1.568, 3.455], [9.65, 1.517, 8.95], [3.673, 1.222, 7.137], [7.668, 9.875, 3.912], [5.854, 2.4, 5.538], [3.813, 6.797, 7.972], [1.311, 7.257, 9.471], [4.771, 6.703, 2.731], [4.507, 3.935, 8.829], [6.587, 8.316, 6.744], [1.598, 2.331, 9.189], [6.987, 5.306, 9.489], [7.84, 8.842, 9.046], [0.761, 3.159, 1.409], [10.517, 8.649, 0.85], [5.41, 4.007, 1.009], [4.037, 6.495, 0.073], [3.979, 6.828, 5.381], [10.187, 4.566, 9.611], [0.912, 3.417, 4.299], [2.897, 8.604, 1.074], [2.356, 0.632, 4.274], [5.313, 10.673, 5.47], [0.983, 6.387, 5.232], [2.861, 3.805, 6.231], [1.768, 8.251, 3.492], [8.363, 3.342, 0.847], [8.751, 4.16, 4.885], [1.411, 9.943, 8.968], [6.278, 8.756, 1.266]], "Hf": [[5.857, 5.038, 6.185], [7.399, 6.805, 4.087], [1.216, 0.29, 1.296], [9.069, 6.487, 7.425], [3.888, 1.48, 0.666], [9.909, 9.376, 5.673]], "N": [[6.772, 10.289, 2.276], [6.24, 4.113, 8.092], [2.552, 8.072, 8.361], [5.519, 1.188, 6.881], [3.515, 0.029, 5.559], [2.772, 10.283, 0.003], [9.053, 0.168, 4.579], [8.66, 5.363, 3.537], [6.244, 9.469, 8.221], [10.092, 4.163, 0.698], [3.007, 2.852, 7.913], [7.285, 6.593, 6.203], [1.263, 9.019, 1.887], [4.702, 8.253, 0.354], [5.477, 0.625, 10.158], [5.26, 6.11, 4.371], [2.397, 7.555, 5.197], [7.019, 4.499, 0.424], [7.18, 3.589, 5.573], [4.524, 5.765, 9.256], [8.112, 2.01, 2.195], [1.945, 2.269, 0.314]], "O": [[9.933, 10.333, 1.048], [8.635, 8.375, 4.193], [0.158, 6.051, 8.933], [4.466, 5.478, 1.488], [5.211, 2.457, 1.97], [9.944, 2.958, 4.465], [2.313, 6.994, 0.21], [1.093, 4.241, 2.76], [8.614, 4.72, 8.81], [9.683, 7.196, 1.113], [6.37, 7.455, 2.426], [6.413, 9.335, 5.203], [0.597, 9.796, 7.19], [4.769, 7.752, 6.727], [7.686, 7.006, 8.983], [5.929, 1.159, 4.31], [9.306, 4.688, 6.489], [3.656, 5.505, 6.669], [0.365, 8.724, 9.867], [0.246, 1.719, 2.459], [0.575, 0.774, 9.221], [3.434, 7.892, 2.718], [4.421, 3.242, 10.443], [8.586, 10.575, 9.2], [1.203, 9.819, 4.565], [3.0, 10.627, 8.13], [0.625, 6.827, 3.549], [7.571, 8.993, 0.103], [0.045, 3.099, 8.834], [2.835, 0.718, 2.556], [8.442, 1.955, 7.702], [8.594, 2.021, 10.335], [4.454, 3.439, 5.519], [8.575, 8.675, 7.21], [10.474, 7.249, 6.132], [1.435, 4.681, 5.482], [1.991, 2.233, 4.976]], "Zr": [[8.125, 0.249, 0.636], [2.376, 9.206, 6.437], [6.749, 0.806, 8.488], [4.464, 9.63, 9.499], [10.18, 5.719, 2.252]]}}, "run_times": ["melt and quench on the learned potential PET-MAD-S 1.6 (with VASP's single points, to correct its pressure), 6 runs (97 to 104 atoms): 2,750 to 5,029 s each on 4 vCPUs (AMD EPYC, Intel Xeon).", "r²SCAN+rVV10 relaxation in VASP, 6 runs (97 to 104 atoms): 207 to 479 s each on 16 vCPUs (AMD EPYC, Intel Xeon).", "r²SCAN response to a field in VASP, 4 runs (97 to 104 atoms): 1,164 to 2,483 s each on 16 vCPUs (AMD EPYC).", "r²SCAN+rVV10 force constants in VASP, 4 runs (97 to 104 atoms): 406 to 432 s each on 16 vCPUs (AMD EPYC, Intel Xeon).", "r²SCAN+rVV10 elastic constants in VASP, 6 runs (97 to 104 atoms): 642 to 1,101 s each on 16 vCPUs (AMD EPYC, Intel Xeon).", "HSE06 levels in VASP, 4 runs (97 to 104 atoms): 131 to 181 s each on 16 vCPUs (AMD EPYC, Intel Xeon).", "r²SCAN optical spectrum in VASP, 4 runs (97 to 104 atoms): 342 to 580 s each on 16 vCPUs (AMD EPYC, Intel Xeon)."]}